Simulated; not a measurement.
{"fragment": "SiH3CH3", "formula": "SiCH6", "covered_by": "Cl*, 10 in the cell, or 8.1 a nm²", "face": "tetragonal MoSi₂(112)", "about": "Part of a network of reactions for the thermal atomic layer deposition of MoSi2 on itself. The slab was cut from the crystal at rev-vdW-DF2's lattice (a = 3.215, c = 7.867 Å), and is 8.3 Å thick, with its lowest 57% of atoms held and Si outermost. In rev-vdW-DF2 it had the lowest surface energy of 19 endings of 9 low-index faces that aren't polar, each in its smallest cell, at chemical potentials midway between those of the film's equilibria with its two neighbouring solids. In rev-vdW-DF2's tests of this slab with Cl, CO and an adatom, a finer k-mesh than the energies' moved an energy of adsorption by up to 0.02 eV (1.8%), a wider cell (where the site was the same) by 0.03 eV (2.3%), and more held layers by 0.09 eV (7.4%), where the percentages are of those energies' mean size. Its outer atoms shift off their symmetric places, in patterns that lie within 0.02 eV a cell of one another. The film is taken to be this form of the crystal, though it may grow in another, or be amorphous.", "method": "Plane-wave PAW DFT in our DFT code. rev-vdW-DF2 made the structures and vibrations, from starts that learned potentials proposed, and r²SCAN+rVV10, optB88-vdW and RPBE are single points on those structures. optB88-vdW is close kin to rev-vdW-DF2, so their agreement shows little. RPBE has no dispersion, so it binds large fragments too weakly, to the slab and to each other. A star marks what is adsorbed. Energies are electronic, with no zero-point energy unless they say so. PET-MAD ran with D3 dispersion. The slab is Mo24Si60, with its lowest 48 atoms held, in a cell of 1.24 nm² by 27.5 Å, with a dipole correction. Its k-mesh is 2×2 shifted for structures and 3×3 for energies, which are extrapolated from a Gaussian smearing of 0.2 eV. Each energy had a search for lower electronic states. rev-vdW-DF2's also tested for a magnet, and the other methods have spin only where it found one. In a bond or a structure the slab's atoms are marked (s) and the layer's (l), and z is from the slab's highest atom under the layer alone. Atoms count as bonded within 1.22 times the sum of their covalent radii plus 0.1 Å, and hollows of different stacking aren't told apart. Wavenumbers are with the slab held still, so by the reduced mass the stretch of a bond to one of its atoms is too low, by up to about half where that atom is much the lighter. The layer is held still too, so the stretch of a heavy atom's bond to one of its light atoms can be several times too low. The layer's copies are spectators, and whatever the equation names is added to them. Every structure has that same count, which stay whole on the slab but are arranged anew, and its energy is taken against the layer alone, as its own search arranged it, which needn't be the lowest way. What is added can squeeze the spectators into the rest of a small cell, which can cost more than on a wide face at this coverage. Only a metal atom that is added, bare or in a complex, may bond to spectators, and not if one of its ligands is their like. Any other bond to one counts as another species, and so as another step. Whether such a layer would form, or last at a process's temperature, isn't tested here.", "the_layer_alone_in_rev-vdW-DF2": {"copies_by_their_bonds": {"Cl to 1 Si": 7, "Cl to 1 Mo and 1 Si": 3}, "it_rebuilds_the_face": "It moves atoms of the slab by up to about 1.3 Å."}, "known_errors": ["Against 9 binding energies of H, O and small molecules on Ru, Rh and Ir, derived from measurements, the mean absolute error was 0.33 eV (29% of the mean size) in rev-vdW-DF2, 0.49 (43%) in r²SCAN+rVV10, 0.33 (29%) in optB88-vdW and 0.29 (25%) in RPBE. In rev-vdW-DF2, all of them were too strong. RPBE's error is mostly that of NH₃ and two alkanes, which it binds too weakly or not at all. In rev-vdW-DF2, 7 differences between them of over 0.2 eV (0.61 on average) were 25% off, and 100% had the right sign. So rev-vdW-DF2 missed our pass mark (0.2 eV and 25%, with differences under 50% off and 85% right in sign). Trends between faces are barely tested. No measured case had a halogen, a precursor or a large ligand, or was on Mo or a compound.", "That check is of clean faces. Among spectators only two values were checked, water's binding among O on Ru and CO's barrier to burning among O on Rh (with 0.44 of a layer, against the measured 0.5), and the mean absolute error was 0.18 eV (20% of the mean size) in rev-vdW-DF2, 0.33 (37%) in r²SCAN+rVV10, 0.18 (21%) in optB88-vdW and 0.27 (30%) in RPBE. These are too few for a pass.", "A lower arrangement may exist. A fragment that is no step's reactant has seldom had such a start.", "Of 161 random states and tops on covered faces, a search twice as long from another seed found one lower by over 0.1 eV for 29 (18%), by 1.12 eV at most, and only a higher one for 25. It found one for 1 of the 2 that had none.", "In 14 random cases with no spin in the narrower cells, VASP's r²SCAN+rVV10 gave the saddles' heights over their two ends within 0.008 eV of this program's on average (1.0% of their mean size), and 0.04 eV at worst."], "search": "The learned potential PET-MAD relaxed 112 starts, and then 64 changes to the lowest. The starts brought the free molecule down onto the layer or into a hole in it, or took its poses from the clean face, so a lower form may lie behind a barrier. Some were set aside, as one of the slab's atoms left its site (7 starts). Another learned potential relaxed the lowest again. DFT relaxed 3 of the proposed structures.", "reaction": "SiH3CH3(g) → SiH3CH3*", "its_energy_eV": {"covered": {"rev-vdW-DF2": -0.33, "r²SCAN+rVV10": -0.33, "optB88-vdW": -0.44, "RPBE": 0.31, "range": "0.75 eV, 213% of their mean size (0.11 eV without RPBE)", "signs": "differ, but only by RPBE's"}, "clean": {"rev-vdW-DF2": -0.32, "r²SCAN+rVV10": -0.32, "optB88-vdW": -0.38, "RPBE": 0.14}}, "rise_from_the_clean_face_eV": {"rev-vdW-DF2": -0.01, "r²SCAN+rVV10": -0.02, "optB88-vdW": -0.06, "RPBE": 0.17, "range": "0.23 eV, of values near zero (0.05 eV without RPBE)", "signs": "differ, but only by RPBE's"}, "in_rev-vdW-DF2": {"bonded": "it lies clear of the slab", "bonded_on_the_clean_face": "no bond to the slab", "bonds_to_the_slab_Å": "none, and the nearest contact is 2.89 Å", "own_bonds_Å": {"C1–H2": 1.1, "C1–H3": 1.1, "C1–H4": 1.1, "C1–Si5": 1.88, "Si5–H6": 1.49, "Si5–H7": 1.49, "Si5–H8": 1.5}, "bader_charge_e": 0.02, "bader_charges_e": {"C1": -0.71, "H2": 0.02, "H3": 0.02, "H4": 0.02, "Si5": 2.66, "H6": -0.66, "H7": -0.66, "H8": -0.66}, "work_function_eV": {"the_layer_alone": 5.7, "with_it": 5.56}, "wavenumbers_cm-1": "35 55 62 82 130 178 274 517 546 684 855 857 901 919 927 1241 1410 1412 2080 2152 2164 2948 3020 3025", "to_the_nearest_spectators_Å": ["H3–Cl(l) 3.34", "Si5–Cl(l) 3.55", "Si5–Cl(l) 3.66"], "structure_Å": "C1 0.00 0.00 3.67; H2 -0.44 0.98 3.43; H3 -0.64 -0.78 3.24; H4 -0.01 -0.11 4.77; Si5 1.76 -0.15 3.02; H6 2.64 0.91 3.60; H7 2.32 -1.49 3.37; H8 1.78 -0.01 1.53; Cl(l) -1.92 -3.30 1.46; Cl(l) 4.88 -0.62 1.41; Cl(l) 1.09 3.05 1.38"}, "notes_on_the_results": {"doubts": ["SiH3CH3*, with the layer, moves an atom of the slab by about 1.35 Å, so it doesn't simply lie on the face as that was cut."]}, "run_times": ["a search for a fragment's layers with the learned potential PET-MAD (102 atoms): 1,778 s on 16 vCPUs (AMD EPYC).", "anneals by molecular dynamics, and relaxations with a learned potential, and not DFT (94 atoms): 93 s on one shared H100.", "relaxations with a learned potential, and not DFT, 2 runs (94 to 102 atoms): 1 to 2 s each on one shared H100.", "rev-vdW-DF2 relaxation of a slab in our DFT code, 7 runs (94 to 102 atoms): 45 to 400 s each on 16 vCPUs (AMD EPYC, Intel Xeon).", "rev-vdW-DF2 single point on a slab in our DFT code, with a search for lower electronic states, 4 runs (94 to 102 atoms): 84 to 588 s each on 16 vCPUs (AMD EPYC, Intel Xeon).", "a search for a fragment's poses with the learned potential PET-MAD (92 atoms): 334 s on 16 vCPUs (AMD EPYC).", "a search for a fragment's poses among spectators with the learned potential PET-MAD (102 atoms): 903 s on 16 vCPUs (AMD EPYC).", "r²SCAN+rVV10 single point on a slab in our DFT code, with a search for lower electronic states, 2 runs (94 to 102 atoms): 366 to 399 s each on 16 vCPUs (Intel Xeon).", "optB88-vdW single point on a slab in our DFT code, with a search for lower electronic states, 2 runs (94 to 102 atoms): 54 to 60 s each on 16 vCPUs (AMD EPYC, Intel Xeon).", "RPBE single point on a slab in our DFT code, with a search for lower electronic states, 2 runs (94 to 102 atoms): 37 to 41 s each on 16 vCPUs (AMD EPYC).", "rev-vdW-DF2 force constants of an adsorbate by finite differences in our DFT code, 2 runs (102 atoms): 473 to 713 s each on 16 vCPUs (AMD EPYC, Intel Xeon)."]}